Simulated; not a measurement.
{"formula": "Nb4BTe5", "space_group": "C2/m", "property": "optical response and colour of a metal", "method": {"name": "r²SCAN", "program": "dft", "known_error": "In our tests on 21 metals, its reflectance near 633 nm missed the measured one by 4 percentage points in the median, but by 19 to 28 in copper, TiN and AuAl₂, and in an earlier test by 38 in VN."}, "notes": ["The spectrum is that of independent particles, without local fields or spin–orbit coupling. The free electrons' damping isn't calculated, but taken as 0.1 eV. The transitions between bands are smeared by 0.1 eV, and their lifetimes, which would smooth peaks and dips, are left out.", "A reflectance is a flat surface's at normal incidence, and the colour is that of its mirror reflection in daylight. They and ε are means over polarisations. The film is free-standing and has that mean ε, and the sunlight is AM1.5G. The sphere is far smaller than the wavelength, and a value for a range is a mean over photon energy. The dip is the lowest clear local minimum from 390 to 750 nm, and its place is only rough.", "The lowest plasmon is taken as the first energy at which ε₁ rises through zero with an ε₂ under 2, or under 5 if that zero is sharp. The strongest peak of energy loss can lie far higher. Over 8 eV ε₁ often grazes zero, so the plasmon can be many eV wide, and another zero could have counted. Its energy hasn't been tested against measurement."], "structure": {"cell": {"a": 16.912, "b": 3.592, "c": 7.815, "beta": 103.06}, "sites": [["Nb", "4i", 0.1336, 0, 0.0688], ["Nb", "4i", 0.4963, 0, 0.1898], ["B", "2a", 0, 0, 0], ["Te", "2c", 0, 0, 0.5], ["Te", "4i", 0.327, 0, 0.1732], ["Te", "4i", 0.3402, 0, 0.6541]], "relaxed_in": "r²SCAN", "starting_structure": "a calculated one from the Alexandria database"}, "values": {"unscreened_plasma_energy_of_free_electrons_eV": 2.19, "least_unscreened_plasma_energy_over_polarisations_eV": 0.98, "polarisation_of_plasmon_and_onset": "in the direction in which the crystal conducts best", "lowest_plasmon_eV": 19.01, "interband_onset_eV": null, "reflectance_percent": {"450 nm": 41, "550 nm": 41, "633 nm": 42, "650 nm": 42}, "permittivity_at_633_nm": {"ε1": 8.1, "ε2": 13}, "dip_in_reflectance": {"wavelength_nm": 600, "reflectance_percent": 41}, "interband_ε2": {"0.5 eV": 24, "0.75 eV": 19, "1 eV": 20, "1.25 eV": 23, "1.5 eV": 17, "2 eV": 12, "3 eV": 15, "5 eV": 9.4}, "colour_CIELAB": {"L*": 70, "a*": 0, "b*": 0, "C*": 0}, "sunlight_absorbed_by_an_opaque_piece_percent": 53, "daylight_through_a_10_nm_film_percent": 31, "width_of_hyperbolic_range_eV": 0.0, "absorption_of_a_small_sphere_in_water_um2_per_um3": {"400 to 700 nm": 11, "700 to 1350 nm": 5.7}, "mean_interband_ε2_from_800_to_2500_nm": 21}, "ground_state": {"method": "r²SCAN", "program": "dft", "energy_above_hull_meV_per_atom": 42, "magnetic_order": "none"}, "notes_on_the_results": {"notes": ["The free electrons' plasma energy is 2.19 eV (3.4 along b, 1.4 nearly perpendicular to the ab plane and 1.0 at 4° from a). The plasmon is given for light polarised in the direction in which the crystal conducts best. That polarisation's ε₁ first rises through zero at 1.16 eV, but with an ε₂ of 17 that is too damped to count as a plasmon. The lowest zero that is sharp, or has little loss, is the plasmon at 19.01 eV.", "Up to 8 eV, the mean ε₂ of the transitions between bands has local peaks of 24 at 1.2 eV and 16 at 3.4 eV. For light polarised in the direction in which the crystal conducts best, the ε₂ of the transitions between bands is already over 1 at 0.3 eV, the lowest energy that is looked at, so no onset is given. A clear window, in which it stays under 1 just above the plasmon, is looked for only where the plasmon lies under 5 eV.", "At 633 nm, depending on the polarisation, the reflectance runs from 39 to 43%, a contrast of 4 points.", "The absorption of a small sphere of it in water has no strong, clear peak between 0.5 and 5 eV, but rises to 52 μm² per μm³ by 5 eV. The sphere's plasmon needs ε₁ near −3.5 and a small ε₂.", "From 3.53 eV to 4.57 eV, ε₁ is negative for one polarisation and positive for another, and that is the widest of several such stretches. But to count as hyperbolic it has to be larger in size than ε₂ in both, and no such range is 0.05 eV wide. Within that stretch it comes nearest at 3.88 eV, where ε is −3.3 + 13i perpendicular to the bc plane and 4.4 + 15i along c."]}, "run_times": {"this_property": ["r²SCAN single point with independent-particle optics (10 atoms, 288 k-points, 144-point k-mesh for the optics, 154 bands, k·p interpolation between the k-points): 50 s on 16 vCPUs (AMD EPYC)."]}}